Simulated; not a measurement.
{"formula": "Pd9PtCu2", "space_group": "P4/mmm", "property": "plasma frequency and Fermi velocity", "method": {"name": "r²SCAN", "program": "The DFT code and BoltzTraP2 26.3.1", "known_error": "In our tests on 28 metals, its plasma frequencies missed the measured ones by 13% in the median and were mostly too high, most of all in the magnets Fe and FeSn, at 1.7 and 2.6 times the measured."}, "notes": ["BoltzTraP2 interpolated the bands from 13536 irreducible k-points. The sums over the Fermi surface are at 300 K, without spin–orbit coupling. The plasma frequency is Drude's, unscreened. All electrons are taken to have one mean free path λ, which isn't calculated. Correlations that make electrons heavier are left out.", "These are the figures of the magnetic order that is given, and can change much with that order."], "caution": "The crystal's structure or ground state is in some doubt; see the notes after the results.", "values": {"plasma_frequency_eV": 5.21, "rms_fermi_velocity_1e5_m_per_s": 3.45, "resistivity_times_mean_free_path_1e-16_ohm_m2": 8.22, "lowest_plasma_frequency_eV": 4.92, "highest_plasma_frequency_eV": 5.36, "resistivity_times_mean_free_path_along_best_axis_1e-16_ohm_m2": 7.85, "resistivity_times_mean_free_path_along_worst_axis_1e-16_ohm_m2": 9.08, "spin_polarisation_of_current_percent": 21}, "structure": {"cell": {"a": 3.865, "c": 11.599}, "sites": [["Pd", "1a", 0, 0, 0], ["Pd", "2e", 0, 0.5, 0.5], ["Pd", "2g", 0, 0, 0.3367], ["Pd", "4i", 0, 0.5, 0.1725], ["Pt", "1c", 0.5, 0.5, 0], ["Cu", "2h", 0.5, 0.5, 0.3363]], "relaxed_in": "r²SCAN", "starting_structure": "a calculated one from the Alexandria database"}, "ground_state": {"method": "r²SCAN", "program": "dft", "energy_above_hull_meV_per_atom": 13, "magnetic_order": "ferromagnetic", "kind_of_order_is_decided_in_this_method": false}, "notes_on_the_results": {"notes": ["The plasma frequency is 5.36 eV in the ab plane and 4.92 along c, with a root mean square of 5.21.", "The resistivity times λ is 7.85 × 10⁻¹⁶ Ω m² in the ab plane and 9.08 along c, with a harmonic mean of 8.22.", "The mean plasma frequency is 4.06 eV for the majority spin and 3.27 eV for the minority spin, which add in squares. In these sums the two spins have 0.46 and 0.80 states per eV and atom, with root-mean-square velocities of 4.43 and 2.73 × 10⁵ m/s. With one relaxation time, the current's spin polarisation is 21%, in favour of the majority spin.", "The remaining notes are on the crystal's structure and ground state.", "The magnetic order is undecided, since the lowest states are too close to rank with confidence. DFT often gives a metal weak moments that the real one lacks, so this one's may not be real.", "Spin–orbit coupling takes the ground state's largest spin moment from 0.40 to 0.25 μB."]}, "run_times": {"this_property": ["r²SCAN single point with band energies, 75 runs (12 atoms, 486 k-points, spin-polarised): from 20 s (bands at 56 k-points) to 69 s (bands at 330 k-points) on 16 vCPUs (AMD EPYC), summing to 59 min.", "BoltzTraP2, band interpolation and Boltzmann transport, 5 runs (12 atoms): from 19 s (25 bands, 56 irreducible k-points) to 58 s (26 bands, 1,836 irreducible k-points) on 4 vCPUs (AMD EPYC), summing to 2.5 min.", "BoltzTraP2, band interpolation and Boltzmann transport, 2 runs (12 atoms, 26 bands): 5.3 min (5,066 irreducible k-points) and 19 min (13,536 irreducible k-points) on 32 vCPUs (AMD EPYC).", "Together these used 29 vCPU-hours."]}}